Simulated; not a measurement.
{"formula": "BaTaS3", "space_group": "P6_3/mmc", "property": "Raman spectrum", "method": {"name": "harmonic modes at Γ, from force constants by perturbation theory in r²SCAN", "program": "The DFT code, with our own scripts for the modes and their symmetries", "known_error": "In our tests on 8 metals, half of 23 measured Raman lines were met within 2.1%, but three were 13 to 15% off."}, "notes": ["Only a few kinds of bond are examined in naming a mode's motion, so it may also stretch others.", "The lines' areas aren't calculated.", "The k-points can move a metal's low modes far: in our tests a denser mesh raised one by half in one metal, and made a large imaginary one real in another.", "The values leave out spin–orbit coupling."], "caution": "Some of these results are doubtful; see the notes after them.", "structure": {"cell": {"a": 6.924, "c": 5.701}, "sites": [["Ba", "2c", "1/3", "2/3", 0.25], ["Ta", "2a", 0, 0, 0], ["S", "6h", 0.8305, 0.661, 0.25]], "relaxed_in": "r²SCAN", "starting_structure": "a measured one from the Crystallography Open Database"}, "values": {"lines_allowed_by_symmetry": 5, "strongest_line_cm-1": null, "strongest_line_percent_of_area": null, "strongest_line_efficiency_1e-9_per_cm_per_sr": null, "total_efficiency_1e-9_per_cm_per_sr": null, "lines": [{"frequency_cm-1": 61, "symmetry": "E2g", "kinetic_energy_and_motion": "Ba 100%"}, {"frequency_cm-1": 177, "symmetry": "E2g", "kinetic_energy_and_motion": "S 100%"}, {"frequency_cm-1": 226, "symmetry": "E1g", "kinetic_energy_and_motion": "S 100%; stretches Ta–S"}, {"frequency_cm-1": 308, "symmetry": "E2g", "kinetic_energy_and_motion": "S 100%; stretches Ta–S"}, {"frequency_cm-1": 392, "symmetry": "A1g", "kinetic_energy_and_motion": "S 100%; stretches Ta–S"}], "optical_modes_by_where_symmetry_allows_them": {"Raman": "A1g + E1g + 3E2g", "infrared": "2A2u + 3E1u", "neither Raman nor infrared": "A2g + 2B1g + B1u + 2B2u + 2E2u"}}, "ground_state": {"method": "r²SCAN", "program": "dft", "energy_above_hull_meV_per_atom": 14, "magnetic_order": "none"}, "notes_on_the_results": {"notes": ["In r²SCAN the crystal has no gap, so any laser would be in resonance.", "The lowest frequency is too near zero to tell whether the crystal would distort, since for such a vibration a real one under 33 cm⁻¹ can't be told from an imaginary one.", "An imaginary mode, A2g at 29i cm⁻¹, isn't Raman-active, and so isn't among the lines.", "Its harmonic spectrum, by frozen waves, has a mode of 30i cm⁻¹ at Γ, so the crystal may distort at 0 K, and all of this is for the undistorted structure."]}, "run_times": {"this_property": ["r²SCAN DFPT Γ-point phonons with their ground state (10 atoms, 441 k-points): 6.8 min on 16 vCPUs (AMD EPYC)."]}}